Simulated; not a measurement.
{"formula": "Ca5BiP2", "space_group": "I4/mcm", "property": "band gap and magnetic moments under pressure", "method": {"name": "r²SCAN+rVV10, from cells of slightly less and more volume with the shape and atoms relaxed, at 0 K", "program": "dft", "known_error": "In our tests of r²SCAN on nine mostly stiff crystals without moments, the gap's dE/d ln V was on average 1.0 eV from the measured one and its dE/dP 7 meV per GPa, though a soft crystal's error per GPa can be many times that, and those tests say nothing of a magnet's slopes."}, "notes": ["The slopes leave out spin–orbit coupling, which can change them.", "The remaining notes are on the crystal's structure and ground state.", "Without spin–orbit coupling, the gap in r²SCAN+rVV10 of a compound of Pb, Bi or Po can be far wider than the real one, as it is in PbTe and Bi₂Te₃.", "r²SCAN+rVV10 can choose the wrong magnetic order, or give one to a crystal that really has none."], "caution": "Some of these results are doubtful; see the notes after them.", "structure": {"cell": {"a": 7.952, "c": 13.723}, "sites": [["Ca", "4c", 0, 0, 0], ["Ca", "16l", 0.1498, 0.6498, 0.1308], ["Bi", "4a", 0, 0, 0.25], ["P", "8h", 0.3416, 0.8416, 0]], "relaxed_in": "r²SCAN+rVV10", "starting_structure": "a guess, made by putting other elements into another crystal's structure, and relaxing or resizing it with learned potentials"}, "values": {"gap_slope_with_pressure_meV_per_GPa": 40.8, "gap_slope_with_log_volume_eV": -1.79, "least_direct_gap_slope_with_log_volume_eV": -0.26, "log_moment_slope_with_log_volume": 0.0, "hydrostatic_bulk_modulus_GPa": 43.8}, "ground_state": {"method": "r²SCAN+rVV10", "program": "dft", "energy_above_hull_meV_per_atom": 0, "band_gap_eV": 0.14, "band_gap_with_spin_orbit_eV": 0.12, "magnetic_order": "ferromagnetic", "kind_of_order_is_decided_in_this_method": false}, "notes_on_the_results": {"notes": ["With 1% less and more volume (steps of 0.01 in ln V), and the shape and atoms relaxed, in the same magnetic order, the pressure changes by +0.45 and −0.43 GPa, which is a bulk modulus of 43.8 GPa. Each 1% of volume changes a by 0.30% and c by 0.40%.", "The r²SCAN+rVV10 gap changes by +18 meV when squeezed and by −18 meV when stretched, so dE/d ln V is −1.79 eV and dE/dP is 40.8 meV per GPa.", "The least direct gap changes by +2 meV when squeezed and by −3 meV when stretched, so its dE/d ln V is −0.26 eV and its dE/dP is 6.0 meV per GPa.", "The integral of the spin density's size, which is 0.13 μB per atom, changes by 0.00% when squeezed and by 0.00% when stretched, so d ln m/d ln V is 0.00. The net moment doesn't change.", "A slope of under 1 eV in the volume is within the method's error, so even its sign is unsure.", "The remaining notes are on the crystal's structure and ground state.", "The magnetic order is undecided, since a rougher run with opposed spins, which are slight within the atomic spheres, ended near or below parallel spins and wasn't followed up."]}, "run_times": {"this_property": ["r²SCAN+rVV10 relaxation in a fixed cell, 5 runs (16 atoms, 5×5×5 k-mesh, spin-polarised): from 9 s (1 step) to 23 s (2 steps) on 16 vCPUs, summing to 87 s.", "r²SCAN+rVV10 single point with band energies, 3 runs (16 atoms, 5×5×5 k-mesh, bands at 51 k-points, spin-polarised): 23 to 31 s each on 16 vCPUs (Intel Xeon), summing to 81 s.", "Together these used 45 vCPU-minutes."]}}